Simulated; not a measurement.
{"formula": "HfO2", "space_group": "P2_1/c", "property": "relaxed structure and ground state", "method": {"name": "vdW-DF-cx", "program": "VASP 6.6.1", "in_general": "The crystal is relaxed with density functional theory in VASP, a plane-wave PAW code, using vdW-DF-cx, a nonlocal van der Waals functional, with spin. DFT starts from a learned potential's guess (PET-MAD or PET-OMat) where that lies near the starting structure, and from the starting structure too where the guess goes far. A few collinear magnetic orders are tried wherever a moment survives, and the relaxation keeps the starting symmetry unless such an order lowers it. All this is at 0 K, for perfectly ordered crystals, without zero-point energy, spin–orbit coupling or a Hubbard U. VASP gives the energies, forces and stresses, and our own optimiser moves the atoms and the cell, with the stress corrected for the finite cutoff."}, "structure": {"cell": {"a": 5.086, "b": 5.202, "c": 5.246, "beta": 99.24}, "sites": [["Hf", "4e", 0.2225, 0.0422, 0.292], ["O", "4e", 0.0545, 0.7406, 0.5175], ["O", "4e", 0.4233, 0.1527, 0.6675]], "relaxed_in": "vdW-DF-cx", "starting_structure": "a measured one from the Crystallography Open Database", "before_relaxation": {"space_group": "P2_1/c", "cell": {"a": 5.118, "b": 5.186, "c": 5.284, "beta": 99.35}, "sites": [["Hf", "4e", 0.2245, 0.0397, 0.292], ["O", "4e", 0.0513, 0.7419, 0.5199], ["O", "4e", 0.4258, 0.1684, 0.6533]]}}, "values": {"volume_Å3_per_atom": 11.42, "density_g_per_cm3": 10.21, "formation_energy_eV_per_atom": -3.642, "band_gap_eV": 4.03, "least_direct_gap_eV": 4.11, "magnetic_order": "none"}, "measured": ["Measured at an unlisted temperature: a = 5.118 Å, b = 5.186 Å, c = 5.284 Å and β = 99.35° (Journal of Solid State Chemistry 179, 512, 2006; COD 1528988). The relaxed volume is 1.0% smaller. In the measured cell, the relaxed fractional coordinates put every atom within 0.12 Å of its measured place."], "notes_on_the_results": {"notes": ["Relaxed HfO₂: space group P2_1/c, 12 atoms in the primitive cell, 11.42 Å³ per atom, 10.21 g/cm³", "Neighbours: Hf has 7 O at 2.05 to 2.22 Å. O1 has 4 Hf (1 at 2.14, 1 at 2.17 and 2 at 2.22 Å). O2 has 3 Hf (2 at 2.05 and 1 at 2.15 Å). The shortest Hf–Hf distance is 3.31 Å.", "Formation energy: −3.642 eV per atom, from hcp Hf (space group P6_3/mmc) and O₂ molecules.", "Magnetism: no moments survive from a start with parallel spins.", "Band gap (vdW-DF-cx): 4.03 eV, indirect, from Γ to the zone-boundary point k = (0.5, 0, 0). The least direct gap is 4.11 eV, at a point near k = (0.45, 0, 0.13). Here k is in the reciprocal axes of the conventional cell."]}, "run_times": {"this_calculation": ["VASP, vdW-DF-cx single point, 2 runs (12 atoms): 74 s (144 k-points) and 87 s (36 k-points, spin-polarised, light settings) on 16 vCPUs (AMD EPYC).", "The learned potential PET-OMat, finite-difference Hessian to precondition DFT's relaxation (12 atoms): 10 s on 4 vCPUs (AMD EPYC).", "VASP, vdW-DF-cx relaxation (12 atoms, 36 k-points, 5 steps): 3.1 min on 16 vCPUs (AMD EPYC).", "VASP, vdW-DF-cx single point with band energies (12 atoms, 72 k-points, bands at 189 k-points): 1.7 min on 16 vCPUs (AMD EPYC).", "Together these used 2.0 vCPU-hours."]}}